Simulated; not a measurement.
{"formula": "NiB4O7", "space_group": "Cmcm", "property": "band gap and magnetic moments under pressure", "method": {"name": "r²SCAN+U (U = 2.4 eV on Ni), from cells of slightly less and more volume with the shape and atoms relaxed, at 0 K", "program": "dft", "known_error": "In our tests of r²SCAN on nine mostly stiff crystals without moments, the gap's dE/d ln V was on average 1.0 eV from the measured one and its dE/dP 7 meV per GPa, though a soft crystal's error per GPa can be many times that, and those tests say nothing of a magnet's slopes."}, "notes": ["The remaining notes are on the crystal's structure and ground state.", "In our tests on oxides of divalent Mn or Ni, the gap in r²SCAN with a U was mostly too narrow, by up to 1.8 eV.", "r²SCAN+U can choose the wrong magnetic order, or give one to a crystal that really has none."], "caution": "Some of these results are doubtful; see the notes after them.", "structure": {"cell": {"a": 10.855, "b": 6.361, "c": 5.181}, "sites": [["Ni", "4c", 0, 0.243, 0.25], ["B", "8e", 0.2017, 0, 0], ["B", "8g", 0.1159, 0.6846, 0.25], ["O", "4c", 0, 0.5675, 0.25], ["O", "8g", 0.2221, 0.5227, 0.25], ["O", "16h", 0.1266, 0.1859, 0.5229]], "relaxed_in": "r²SCAN+U (U = 2.4 eV on Ni)", "starting_structure": "a calculated one from the Materials Project"}, "values": {"gap_slope_with_pressure_meV_per_GPa": null, "gap_slope_with_log_volume_eV": null, "least_direct_gap_slope_with_log_volume_eV": null, "log_moment_slope_with_log_volume": 0.0, "hydrostatic_bulk_modulus_GPa": 233}, "ground_state": {"method": "r²SCAN+U", "program": "dft", "energy_above_hull_meV_per_atom": 5, "band_gap_eV": 3.62, "magnetic_order": "antiferromagnetic"}, "notes_on_the_results": {"notes": ["With 2% less and more volume (steps of 0.02 in ln V), and the shape and atoms relaxed, in the same magnetic order, the pressure changes by +4.85 and −4.46 GPa, which is a bulk modulus of 233 GPa. Each 1% of volume changes a by 0.23%, b by 0.46% and c by 0.30%.", "The r²SCAN+U gap changes by +24 meV when squeezed and by −48 meV when stretched. Those make no single slope. The squeezed side alone gives a dE/d ln V of −1.19 eV and the stretched side −2.40, and neither counts as a result.", "The least direct gap changes by +23 meV when squeezed and by −46 meV when stretched. Those make no single slope. The squeezed side alone gives a dE/d ln V of −1.17 eV and the stretched side −2.29, and neither counts as a result.", "The integral of the spin density's size, which is 0.17 μB per atom, changes by 0.00% when squeezed and by 0.00% when stretched, so d ln m/d ln V is 0.00.", "The remaining notes are on the crystal's structure and ground state.", "The crystal lies 5 meV per atom above another structure of this formula, one from OQMD in space group P6_522."]}, "run_times": {"this_property": ["r²SCAN+U relaxation in a fixed cell, 9 runs (48 atoms, 108 k-points, spin-polarised): from 2.7 min (2 steps) to 5.1 min (6 steps) on 16 vCPUs, summing to 32 min.", "r²SCAN+U single point with band energies, 3 runs (48 atoms, 108 k-points, spin-polarised): from 62 s (bands at 47 k-points) to 93 s (bands at 97 k-points) on 16 vCPUs (AMD EPYC), summing to 3.7 min.", "Together these used 9.4 vCPU-hours."]}}